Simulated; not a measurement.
{"formula": "ZrZn", "space_group": "Pm-3m", "property": "surface energy and work function", "of": {"face": "(1 1 0)", "termination": "ZrZn, with ZrZn at 2.35 Å beneath it as cut"}, "method": {"name": "r²SCAN on a slab", "program": "dft", "known_error": "In our r²SCAN tests, work functions were 0.2 eV too low on average and up to 0.7 (37 faces of 16 crystals), and five elements' mean surface energies within 21% of measurement; compounds' are untested."}, "notes": ["The surface stress is rough: in our test on one face of a metal, it went from 0.8 to 1.9 N/m with the mesh and the thickness.", "The cut breaks 25.6 Zr–Zn (2.88 Å), 12.8 Zn–Zn (3.32 Å) and 12.8 Zr–Zr (3.32 Å) bonds per nm², for the two new faces together.", "The slab is bare and stoichiometric. A learned potential (PET-OMat) chose its cut and starting positions, from which r²SCAN relaxed it. A reconstruction may have been missed, and no other thickness was tried."], "structure": {"cell": {"a": 3.323}, "sites": [["Zr", "1a", 0, 0, 0], ["Zn", "1b", 0.5, 0.5, 0.5]], "relaxed_in": "r²SCAN", "starting_structure": "a measured one from the Crystallography Open Database", "slab": {"atoms": 14, "thickness_A": 16.4, "surface_cell": {"a": 3.32, "b": 4.7, "gamma": 90.0}}}, "values": {"surface_energy_J_per_m2": 1.86, "work_function_eV": 4.1, "tensile_surface_stress_averaged_over_directions_N_per_m": 2.1, "outer_atoms_move_out_from_slab_middle_A": {"Zr": -0.01, "Zn": 0.0}}, "ground_state": {"method": "r²SCAN", "program": "dft", "energy_above_hull_meV_per_atom": 0, "magnetic_order": "none"}, "run_times": {"this_property": ["The learned potential PET-OMat, first guess at the structure, which DFT may not use (2 atoms): 10 s on 4 vCPUs (Intel Xeon).", "The learned potential PET-OMat, screening and relaxations of candidate slabs, 3 runs (at most 112 atoms): from 21 s (1 face) to 45 s (7 faces) on 16 vCPUs (AMD EPYC), summing to 90 s.", "r²SCAN relaxation in a fixed cell, 4 runs (cell with vacuum): from 9 s (10 atoms, 121 k-points, 3 steps) to 37 s (32 atoms, 40 k-points, 5 steps) on 16 vCPUs (AMD EPYC), summing to 78 s.", "r²SCAN single point, 3 runs (cell with vacuum): from 9 s (16 atoms, 144 k-points) to 36 s (32 atoms, 84 k-points) on 16 vCPUs (AMD EPYC), summing to 61 s.", "r²SCAN single point, 5 runs: from 12 s (2 atoms, 5,780 k-points) to 38 s (4 atoms, 2,856 k-points) on 4 vCPUs (AMD EPYC), summing to 1.9 min.", "Together these used 69 vCPU-minutes.", "These runs were for 4 cuts of its faces together."]}}